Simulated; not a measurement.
{"formula": "Ta6Nb5Ir", "space_group": "Immm", "property": "orbital make-up of the electronic states", "method": {"name": "r²SCAN, with Löwdin's projections of the states", "program": "our DFT code", "known_error": "In our tests on 61 crystals, our DFT code and VASP agreed within 0.05 eV on a centre and 1 point on a share nine times in ten, but another choice of orbitals often changes a share by 10 to 60% of itself, and typically moves a centre by 0.1 eV, or by 0.3 for an early metal's d and 0.7 for a metal's p."}, "notes": ["Our DFT code projects the states on free atoms' orbitals, made orthogonal by Löwdin's method, and our own script averages over energy, so counts and shares are approximate.", "A shell's centre is the mean energy of the middle 80% of its filled states, over all its element's atoms, and its marks are the means around their 10% and 90% points. Its count includes its share of the bonds, so a formally empty shell has one too.", "Energies are from the Fermi level, and states are counted down to −12 eV, or −17 for Ta 5d and Nb 4d. A shell may have gaps between its marks, so its centre is a mean and needn't be a level. Weight in a distant band can pull a mark far out, and the centre too.", "Densities of states are of both spins, and are converged to about 5%, except beside narrow peaks and in dips. Those at the Fermi level are averaged over about 0.1 eV, so beside a steep edge they take in its tail.", "The rest of the states lies in shells that aren't named, such as most elements' outer s, or in no orbital, as between the atoms. Most metals' empty p shells aren't projected on, so their neighbours' counts and shares take in part of that weight.", "These states are calculated without spin–orbit coupling, which would split Ir 5d and Ta 5d."], "structure": {"cell": {"a": 4.656, "b": 6.558, "c": 13.797}, "sites": [["Ta", "4g", 0, 0.2536, 0], ["Ta", "8l", 0, 0.2481, 0.335], ["Nb", "2b", 0, 0.5, 0.5], ["Nb", "4i", 0, 0, 0.1649], ["Nb", "4j", 0.5, 0, 0.3335], ["Ir", "2c", 0.5, 0.5, 0]], "relaxed_in": "r²SCAN", "starting_structure": "a calculated one from the Alexandria database"}, "values": {"filled_shells": {"Ta 5d": {"electrons_per_atom": 3.9, "centre_eV": -1.89, "lower_mark_eV": -4.1, "upper_mark_eV": -0.4}, "Nb 4d": {"electrons_per_atom": 4.4, "centre_eV": -1.77, "lower_mark_eV": -3.9, "upper_mark_eV": -0.4}, "Ir 5d": {"electrons_per_atom": 7.8, "centre_eV": -3.56, "lower_mark_eV": -4.6, "upper_mark_eV": -1.6}}, "states_at_the_fermi_level_per_eV_per_atom": 0.93, "mean_states_per_eV_per_atom_in_ranges_from_the_fermi_level": {"−1.5 to 0 eV": 1.32, "−0.3 to 0 eV": 1.12, "0 to 0.3 eV": 0.82, "0 to 1.5 eV": 0.61}, "shares_at_the_fermi_level_percent": {"Nb 4d": 42, "Ta 5d": 41, "Ir 5d": 2, "the rest": 15}, "states_at_the_fermi_level_per_eV_per_atom_of_its_element": {"Ta 5d": 0.75, "Nb 4d": 0.94, "Ir 5d": 0.24}}, "ground_state": {"method": "r²SCAN", "program": "our DFT code", "energy_above_hull_meV_per_atom": 10, "magnetic_order": "none"}, "notes_on_the_results": {"notes": ["Within 1.5 eV of the Fermi level the density of states, per eV and atom and averaged over about 0.1 eV, is highest (1.50) at −0.50 eV. It stays above half of that from −1.98 to +0.28 eV, which reaches beyond those 1.5 eV. Within 1.5 eV of the Fermi level it is lowest (0.41) at +0.75 eV."]}, "run_times": {"this_property": ["Our DFT code, r²SCAN single point with density of states (12 atoms, 8×8×8 k-mesh, 15×15×15 k-mesh for the density of states): 55 s on 16 vCPUs (AMD EPYC)."]}}